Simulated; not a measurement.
{"series": "Al0.75Sc0.25N with 8 X on cation sites, in a cell of 48 formula units, as a film at -3% strain", "what_changes": "the element X", "about": "These values are gathered from the members' own records, and the series may have further members that aren't given here. A pair of members is compared in the methods that have both. The methods disagree on it if two put it in opposite orders, each by more than any stated margin, and it's otherwise too close to tell if one is within that margin. Signs are counted likewise. A percentage is null where the mean size is within the margin. Agreement between methods doesn't show that they're right.", "quantities": [{"quantity": "the wurtzite phase's gap, in eV", "methods_and_checks": ["DFT, from structures that the learned potential PET-MAD proposed. Each semilocal functional has its own relaxations, and any other method is a single point on those of r²SCAN+rVV10. A film is a bulk cell, strained from its own composition's stress-free wurtzite phase. The gap counts a defect's level. The nearest checks against measurements follow. The HSE06 gap, against AlScN, AlBN, AlYN and ZnMgO films: 12% off on 13 values (mark 10%); the changes are 39% off; 7 of 8 go the right way. This missed our marks."], "members": [{"member": "Y", "r²SCAN+rVV10": 3.42, "r²SCAN": 3.45, "PBEsol": 3.01, "LDA": 2.98, "HSE06": 4.28}, {"member": "La", "r²SCAN+rVV10": 2.52, "r²SCAN": 2.55, "PBEsol": 2.09, "LDA": 2.12, "HSE06": 3.3}, {"member": "Ga", "r²SCAN+rVV10": 3.93, "r²SCAN": 3.96, "PBEsol": 3.5, "LDA": 3.48, "HSE06": 4.84}], "agreement": {"margin": 0.03, "all methods": {"on_each_member's_sign": {"agree": 3, "disagree": 0}, "on_each_pair's_order": {"agree": 3, "disagree": 0}}, "r²SCAN against r²SCAN+rVV10": {"on_each_member's_sign": {"agree": 3, "disagree": 0}, "on_each_pair's_order": {"agree": 3, "disagree": 0}, "mean_difference": 0.03, "mean_absolute_difference_as_percent_of_the_mean_size": 0.9, "mean_absolute_difference_in_changes_between_members_as_percent_of_their_mean_size": 0.0}, "PBEsol against r²SCAN+rVV10": {"on_each_member's_sign": {"agree": 3, "disagree": 0}, "on_each_pair's_order": {"agree": 3, "disagree": 0}, "mean_difference": -0.423, "mean_absolute_difference_as_percent_of_the_mean_size": 12.9, "mean_absolute_difference_in_changes_between_members_as_percent_of_their_mean_size": 1.4}, "LDA against r²SCAN+rVV10": {"on_each_member's_sign": {"agree": 3, "disagree": 0}, "on_each_pair's_order": {"agree": 3, "disagree": 0}, "mean_difference": -0.43, "mean_absolute_difference_as_percent_of_the_mean_size": 13.1, "mean_absolute_difference_in_changes_between_members_as_percent_of_their_mean_size": 3.5}, "HSE06 against r²SCAN+rVV10": {"on_each_member's_sign": {"agree": 3, "disagree": 0}, "on_each_pair's_order": {"agree": 3, "disagree": 0}, "mean_difference": 0.85, "mean_absolute_difference_as_percent_of_the_mean_size": 25.8, "mean_absolute_difference_in_changes_between_members_as_percent_of_their_mean_size": 9.2}}}, {"quantity": "the barrier to uniform reversal by the layered hexagonal structure, in meV per formula unit", "methods_and_checks": ["DFT, from structures that the learned potential PET-MAD proposed. Each semilocal functional has its own relaxations, and any other method is a single point on those of r²SCAN+rVV10. A film is a bulk cell, strained from its own composition's stress-free wurtzite phase. A barrier is its top over the starting state, so it leaves out the larger climb from any lower structure on the way. Barriers have no measured values. The nearest checks against measurements follow, for r²SCAN+rVV10. The steepest slope of a uniform reversal's energy against its polarisation, in stress-free cells, against alloy films' coercive fields: 4.0 times as large on 9 values (mark 50%). This missed our marks. In clamped AlScN it's 6 times. Films switch by nuclei and moving walls. That slope's relative changes, against those of coercive fields: the changes are 39% off; 12 of 14 go the right way. This met our marks."], "members": [{"member": "Y", "r²SCAN+rVV10": 422.1, "r²SCAN": 433.4, "PBEsol": 365.3, "LDA": 360.7, "HSE06": 420.8}, {"member": "La", "r²SCAN+rVV10": 413.2, "r²SCAN": 388.8, "PBEsol": 390.6, "LDA": 403.1, "HSE06": 405.9}, {"member": "Ga", "r²SCAN+rVV10": 572.1, "r²SCAN": 569.0, "PBEsol": 531.1, "LDA": 545.1, "HSE06": 566.9}], "agreement": {"margin": 2.0, "all methods": {"on_each_member's_sign": {"agree": 3, "disagree": 0}, "on_each_pair's_order": {"agree": 2, "disagree": 1}}, "r²SCAN against r²SCAN+rVV10": {"on_each_member's_sign": {"agree": 3, "disagree": 0}, "on_each_pair's_order": {"agree": 3, "disagree": 0}, "mean_difference": -5.4, "mean_absolute_difference_as_percent_of_the_mean_size": 2.8, "mean_absolute_difference_in_changes_between_members_as_percent_of_their_mean_size": 22.5}, "PBEsol against r²SCAN+rVV10": {"on_each_member's_sign": {"agree": 3, "disagree": 0}, "on_each_pair's_order": {"agree": 2, "disagree": 1}, "mean_difference": -40.1, "mean_absolute_difference_as_percent_of_the_mean_size": 8.6, "mean_absolute_difference_in_changes_between_members_as_percent_of_their_mean_size": 21.5}, "LDA against r²SCAN+rVV10": {"on_each_member's_sign": {"agree": 3, "disagree": 0}, "on_each_pair's_order": {"agree": 2, "disagree": 1}, "mean_difference": -32.8, "mean_absolute_difference_as_percent_of_the_mean_size": 7.0, "mean_absolute_difference_in_changes_between_members_as_percent_of_their_mean_size": 32.3}, "HSE06 against r²SCAN+rVV10": {"on_each_member's_sign": {"agree": 3, "disagree": 0}, "on_each_pair's_order": {"agree": 3, "disagree": 0}, "mean_difference": -4.6, "mean_absolute_difference_as_percent_of_the_mean_size": 1.0, "mean_absolute_difference_in_changes_between_members_as_percent_of_their_mean_size": 3.8}}}, {"quantity": "the barrier on the lowest free path found, in meV per formula unit", "methods_and_checks": ["DFT, from structures that the learned potential PET-MAD proposed. Each semilocal functional has its own relaxations, and any other method is a single point on those of r²SCAN+rVV10. A film is a bulk cell, strained from its own composition's stress-free wurtzite phase. A barrier is its top over the starting state, so it leaves out the larger climb from any lower structure on the way. On a free path the rows of atoms needn't reverse in step, so its barrier depends on the cell's size. The main method is r²SCAN+rVV10. The other methods have only the saddle that is highest in the main one. Barriers have no measured values. The nearest checks against measurements follow, for r²SCAN+rVV10. The steepest slope of a uniform reversal's energy against its polarisation, in stress-free cells, against alloy films' coercive fields: 4.0 times as large on 9 values (mark 50%). This missed our marks. In clamped AlScN it's 6 times. Films switch by nuclei and moving walls. That slope's relative changes, against those of coercive fields: the changes are 39% off; 12 of 14 go the right way. This met our marks."], "members": [{"member": "Y", "r²SCAN+rVV10": 53.2, "r²SCAN": 48.4, "PBEsol": 51.2, "LDA": 54.7, "HSE06": 45.5}, {"member": "La", "note": "Its own record lists a doubt. In PET-MAD the free path passes through a structure 34 meV per formula unit below both polar states. The barrier that is given counts from the start, and the climb out of that structure is larger. On the free path HSE06 has only a point at the r²SCAN+rVV10 top, and is much lower there. Its own top may lie elsewhere on that path and be higher. The free path's top lies at 0.49 eV a cell in PET-MAD and 0.86 in r²SCAN+rVV10, where an atom has moved 0.12 Å from the path. So the search is a poor guide here, and it wasn't tested that this saddle still joins the two states.", "r²SCAN+rVV10": 17.8, "r²SCAN": 13.8, "PBEsol": 18.0, "LDA": 19.8, "HSE06": 11.5}, {"member": "Ga", "r²SCAN+rVV10": 94.5, "r²SCAN": 90.6, "PBEsol": 89.6, "LDA": 93.8, "HSE06": 89.4}], "agreement": {"margin": 2.0, "all methods": {"on_each_member's_sign": {"agree": 3, "disagree": 0}, "on_each_pair's_order": {"agree": 3, "disagree": 0}}, "r²SCAN against r²SCAN+rVV10": {"on_each_member's_sign": {"agree": 3, "disagree": 0}, "on_each_pair's_order": {"agree": 3, "disagree": 0}, "mean_difference": -4.23, "mean_absolute_difference_as_percent_of_the_mean_size": 7.7, "mean_absolute_difference_in_changes_between_members_as_percent_of_their_mean_size": 1.2}, "PBEsol against r²SCAN+rVV10": {"on_each_member's_sign": {"agree": 3, "disagree": 0}, "on_each_pair's_order": {"agree": 3, "disagree": 0}, "mean_difference": -2.23, "mean_absolute_difference_as_percent_of_the_mean_size": 4.3, "mean_absolute_difference_in_changes_between_members_as_percent_of_their_mean_size": 6.6}, "LDA against r²SCAN+rVV10": {"on_each_member's_sign": {"agree": 3, "disagree": 0}, "on_each_pair's_order": {"agree": 3, "disagree": 0}, "mean_difference": 0.933, "mean_absolute_difference_as_percent_of_the_mean_size": 2.5, "mean_absolute_difference_in_changes_between_members_as_percent_of_their_mean_size": 3.5}, "HSE06 against r²SCAN+rVV10": {"on_each_member's_sign": {"agree": 3, "disagree": 0}, "on_each_pair's_order": {"agree": 3, "disagree": 0}, "mean_difference": -6.37, "mean_absolute_difference_as_percent_of_the_mean_size": 11.5, "mean_absolute_difference_in_changes_between_members_as_percent_of_their_mean_size": 3.4}}}, {"quantity": "the polarisation that reverses by the layered hexagonal structure, in μC/cm²", "methods_and_checks": ["DFT, from structures that the learned potential PET-MAD proposed. Each semilocal functional has its own relaxations, and any other method is a single point on those of r²SCAN+rVV10. A film is a bulk cell, strained from its own composition's stress-free wurtzite phase. The nearest checks against measurements follow, for r²SCAN+rVV10. The polarisation, against the remanent one of AlScN, AlBN, AlYN, AlGdN, GaScN and ZnMgO films: 7% off on 15 values (mark 10%); the changes are 37% off; 6 of 6 go the right way. This met our marks."], "members": [{"member": "Y", "r²SCAN+rVV10": 119.0, "r²SCAN": 119.2, "PBEsol": 117.7, "LDA": 118.8}, {"member": "La", "r²SCAN+rVV10": 120.2, "r²SCAN": 119.7, "PBEsol": 119.3, "LDA": 121.2}, {"member": "Ga", "r²SCAN+rVV10": 135.6, "r²SCAN": 135.2, "PBEsol": 135.2, "LDA": 137.4}], "agreement": {"margin": 0.3, "all methods": {"on_each_member's_sign": {"agree": 3, "disagree": 0}, "on_each_pair's_order": {"agree": 3, "disagree": 0}}, "r²SCAN against r²SCAN+rVV10": {"on_each_member's_sign": {"agree": 3, "disagree": 0}, "on_each_pair's_order": {"agree": 3, "disagree": 0}, "mean_difference": -0.233, "mean_absolute_difference_as_percent_of_the_mean_size": 0.3, "mean_absolute_difference_in_changes_between_members_as_percent_of_their_mean_size": 4.2}, "PBEsol against r²SCAN+rVV10": {"on_each_member's_sign": {"agree": 3, "disagree": 0}, "on_each_pair's_order": {"agree": 3, "disagree": 0}, "mean_difference": -0.867, "mean_absolute_difference_as_percent_of_the_mean_size": 0.7, "mean_absolute_difference_in_changes_between_members_as_percent_of_their_mean_size": 5.4}, "LDA against r²SCAN+rVV10": {"on_each_member's_sign": {"agree": 3, "disagree": 0}, "on_each_pair's_order": {"agree": 3, "disagree": 0}, "mean_difference": 0.867, "mean_absolute_difference_as_percent_of_the_mean_size": 0.8, "mean_absolute_difference_in_changes_between_members_as_percent_of_their_mean_size": 12.0}}}]}